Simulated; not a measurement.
{"formula": "Ti2PdZn3", "space_group": "Fmmm", "property": "magnetic moments under pressure", "method": {"name": "r²SCAN, from cells of slightly less and more volume with the shape and atoms relaxed, at 0 K", "program": "dft", "known_error": "In our tests of r²SCAN on three strongly magnetic metals, the net moment's fall with pressure was within 12% of the measured one in two of them, but three times too small in YFe₂, and in 29 crystals whose d ln m/d ln V was 1 or more, another meta-GGA found no magnetic order in half, and typically differed by a factor of two in the rest."}, "caution": "The crystal's structure or ground state is in some doubt; see the notes after the results.", "values": {"log_moment_slope_with_log_volume": 3.7, "hydrostatic_bulk_modulus_GPa": 119}, "structure": {"cell": {"a": 5.448, "b": 8.699, "c": 15.03}, "sites": [["Ti", "8f", 0.25, 0.25, 0.25], ["Ti", "8g", 0.2405, 0, 0], ["Pd", "8i", 0, 0, 0.1673], ["Zn", "8i", 0, 0, 0.3365], ["Zn", "16m", 0, 0.2463, 0.418]], "relaxed_in": "r²SCAN", "starting_structure": "a calculated one from the Alexandria database"}, "ground_state": {"method": "r²SCAN", "program": "dft", "energy_above_hull_meV_per_atom": 54, "magnetic_order": "antiferromagnetic"}, "notes_on_the_results": {"notes": ["With 2% less and more volume (steps of 0.02 in ln V), and the shape and atoms relaxed, in the same magnetic order, the pressure changes by +2.46 and −2.29 GPa, which is a bulk modulus of 119 GPa. Each 1% of volume changes a by 0.58%, b by 0.21% and c by 0.21%.", "The integral of the spin density's size, which is 0.24 μB per atom, changes by −7.95% when squeezed and by +6.87% when stretched, so d ln m/d ln V is 3.70.", "The remaining notes are on the crystal's structure and ground state.", "Only some starts reach its moments, and DFT often gives such a metal moments that the real one lacks, so this one's may not be real.", "In its magnetic order, a distortion shifts atoms by up to 0.03 Å, which is averaged out in the structure that is given."]}, "run_times": {"this_property": ["r²SCAN relaxation in a fixed cell, 11 runs (24 atoms, 300 k-points, spin-polarised): from 1.7 min to 4.1 min (both of those: 2 steps) on 16 vCPUs, summing to 31 min."]}}